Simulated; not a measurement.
{"property": "core-level binding energies and their shifts (XPS)", "surface": "Ru(0001), with a quarter layer of O in hcp hollows (2×2)", "species": "ZnMe2 (dimethylzinc), adsorbed whole. Its Zn is bonded to 1 Ru of the surface.", "structure_from": "r²SCAN+rVV10 in our DFT code relaxed it, after a search with a learned potential. It's the lowest structure found in which the adsorbate stays whole, but the search also met a lower product of a reaction. In that functional it lies at -1.00 eV from the clean slab and the free adsorbate.", "series": ["Core levels after adsorption of ZnMe2 on the metals, nitrides and oxides that meet in selective deposition, changing the surface", "Core levels after adsorption of ZnMe2 on Ru(0001), changing how the surface is ended"], "slab": "The slab was cut from the bulk crystal, with 4 atomic layers. The lowest 2 are held at the bulk's places. Here its cell has 64 Ru, 4 O, Zn, 2 C and 6 H in all, on 1.01 nm², which makes 0.99 of the added species per nm².", "definition": "A binding energy is the energy that takes one electron out of that atom's core shell, with the other electrons relaxed and the nuclei held, as in the main line of an X-ray photoelectron spectrum (XPS). It counts from the Fermi level. For a shift from a gas, the clean face's work function is added. A shift is this line less the other, so that a positive one is a higher binding energy. Its initial-state part is the change in the depth of the shell's Kohn–Sham level without a hole, and its final-state part is the rest, which is negative where the hole is better screened. Satellites, multiplets and vibrations are left out.", "method": "Plane-wave PAW DFT in VASP 6.6.1, in r²SCAN, RPBE and PBEsol, all on that one structure, with a cutoff of 450 eV, real-space projectors, Gaussian smearing of 0.15 eV, a shifted 3×3 mesh, and the Coulomb kernel cut off across the vacuum. The PAW files are Ru, O, Zn, C and H. Each energy is the difference of two self-consistent total energies, with and without the hole (ΔSCF). The hole is spherical and has no spin, and the rest of the core is frozen. The runs have no spin. The electron goes to the Fermi level. Our own classical correction, for a charge and its mirror image with the calculated dipole, takes out the repulsion of the hole's periodic images. Charges are Bader's, from critic2, and count the hole's own. They're only a rough guide to a shift, since a hole makes its atom's basin swell, and the border between two atoms of one element moves easily. So a species' gain of Bader electrons overstates what the hole draws from the slab, most of all where its atom is bonded to the surface. A bond here is a distance within about 0.4 Å of the sum of two covalent radii.", "scale": "The calculation gives only differences, so each functional is made to match one measured line of each element, which no shift depends on: Zn 2p3/2 at 1021.8 eV from the Fermi level in zinc (as given by the X-Ray Data Booklet); C 1s at 290.84 eV in CH4 gas (as given by Wang and Chong, 2025); Ru 3d5/2 at 280 eV from the Fermi level in ruthenium (as given by the X-Ray Data Booklet).", "known_errors": "Our lab check was on faces of metals, clean and with atoms or small molecules. r²SCAN missed 19 measured shifts of the substrate's own top atoms by 0.07 eV on average, or 20% of their mean size (RPBE by 0.06 eV and PBEsol by 0.06 eV), and by 0.1 at most, and had the right sign in 15 of the 15 of 0.2 eV or more. It missed 34 binding energies by 0.20 eV on average, or 0.05% (RPBE by 0.26 eV and PBEsol by 0.27 eV), and by 0.7 at most. In a change of those from one species or surface to another it missed by 0.29 eV, or 23% of the changes' mean size. That met our own marks. It had no case like this one, with such a species on this sort of substrate, so these values' errors may be larger. The scale of Zn is set in a metallic crystal, and carries over to other materials less well. On such scales r²SCAN's binding energies of gases were off from measurements by -0.1 to +0.1 eV for Sn, -1.2 to -0.3 eV for Ti, -1.1 to -0.3 eV for Cr, +0.3 to +0.4 eV for Fe and +0.2 to +0.9 eV for Co (at most 0.3%), and no other element was tested. A distance between such a line and another element's has that error too, and shifts between like compounds should be surer. On the molecules by which we chose the PAW files, r²SCAN's shifts differed on average from those of all-electron PySCF, whose whole core relaxes, by 0.14 eV for Zn (6%; 3 molecules; 0.29 eV in the final-state part alone), 0.05 eV for C (1%; 10 molecules; 0.03 eV in the final-state part alone) and 0.34 eV for Ru (5%; 3 molecules; 0.07 eV in the final-state part alone). In tests on Al, Cu or Ru, a line moved by 0.02 eV on average and 0.07 at most with the holes twice as far apart, at the same coverage (6 holes, in PBEsol); by 0.01 eV on average and 0.02 at most with a finer k-mesh (6 holes, in PBEsol); by 0.04 eV on average and 0.14 at most with a cutoff of 600 eV and exact projectors (6 holes, in r²SCAN). At the top of a tall species the holes' distance moved one by 0.11 eV. No thicker slab of a metal was tested. No shift of a surface species from a free molecule was checked against measurements, and such a one also has the error of the face's vacuum level. The lines are for this coverage, and include the field of the species in the other cells. In three PBEsol tests outside metals, a quarter of the coverage moved a line by 0.14 to 0.37 eV, or 14 to 27% of the species' change to the vacuum level. A line also depends on its structure: bonds 0.02 Å shorter moved one molecule's Hf 4f by 0.22 eV.", "substrate": {"about": "Its own lines are of a hole in a supercell of 96 atoms of the bulk crystal, at the slab's calculated lattice. The scales' crystals have lattices of their own, so even a pure metal's line can differ a little from the one that sets its scale.", "binding_energy_eV": {"Ru 3d5/2": {"r²SCAN": 279.99, "RPBE": 280.0, "PBEsol": 279.99}}, "clean_face's_work_function_eV": {"r²SCAN": 5.21, "RPBE": 5.02, "PBEsol": 5.3}, "work_function_with_the_species_in_r²SCAN_eV": 4.82}, "lines": [{"line": "Zn 2p3/2", "atom": "Zn1", "which_is": "Zn in ZnMe2, bonded to 2 C, and to Ru of the surface", "atoms_like_it_with_itself": 1, "bond_lengths_ang": {"C": [1.95, 1.95], "surface Ru": [2.83]}, "height_over_the_clean_face's_outermost_heavy_atom_ang": 1.6, "binding_energy_eV": {"r²SCAN": 1021.32, "RPBE": 1021.29, "PBEsol": 1021.23}, "shifts": [{"from": "free ZnMe2's Zn bonded to 2 C", "eV": {"r²SCAN": -2.15, "RPBE": -2.26, "PBEsol": -2.12}, "initial-state_part_in_r²SCAN_eV": 0.53, "final-state_part_in_r²SCAN_eV": -2.68}], "in_r²SCAN": {"bader_charge_without_and_with_the_hole_e": [0.82, 1.27], "species'_gain_of_bader_electrons_with_the_hole": 0.45, "correction_for_the_hole's_images_already_included_eV": -0.04}}, {"line": "C 1s", "atom": "C2", "which_is": "C in ZnMe2, bonded to 3 H and Zn", "atoms_like_it_with_itself": 2, "bond_lengths_ang": {"H": [1.09, 1.09, 1.12], "Zn": [1.95]}, "height_over_the_clean_face's_outermost_heavy_atom_ang": 1.8, "binding_energy_eV": {"r²SCAN": 282.8, "RPBE": 282.85, "PBEsol": 282.84}, "shifts": [{"from": "free ZnMe2's C bonded to 3 H and Zn", "eV": {"r²SCAN": -1.55, "RPBE": -1.67, "PBEsol": -1.55}, "initial-state_part_in_r²SCAN_eV": 1.01, "final-state_part_in_r²SCAN_eV": -2.56}], "in_r²SCAN": {"bader_charge_without_and_with_the_hole_e": [-0.34, -1.19], "species'_gain_of_bader_electrons_with_the_hole": 0.37, "range_of_the_like_atoms'_initial-state_shifts_from_this_one_eV": [0.0, 0.1], "correction_for_the_hole's_images_already_included_eV": -0.07}}, {"line": "Ru 3d5/2", "atom": "Ru3", "which_is": "surface Ru bonded to O and 9 Ru, and to Zn of the species", "atoms_like_it_with_itself": 1, "bond_lengths_ang": {"O": [2.04], "Ru": "2.54 to 2.86", "species Zn": [2.83]}, "height_over_the_clean_face's_outermost_heavy_atom_ang": -1.2, "binding_energy_eV": {"r²SCAN": 279.97, "RPBE": 279.97, "PBEsol": 279.98}, "shifts": [{"from": "the substrate's own line", "eV": {"r²SCAN": -0.02, "RPBE": -0.03, "PBEsol": -0.02}, "initial-state_part_in_r²SCAN_eV": 0.04, "final-state_part_in_r²SCAN_eV": -0.06}], "in_r²SCAN": {"bader_charge_without_and_with_the_hole_e": [0.17, -0.14], "correction_for_the_hole's_images_already_included_eV": 0.0}}], "agreement_of_the_functionals": {"shifts_whose_sign_they_agree_on": 2, "shifts_whose_sign_they_disagree_on": 0, "other_shifts_within_0.1_eV_of_zero_in_one_or_more": 1, "their_mean_span": "0.09 eV, or 7% of the shifts' mean size"}, "clean_face's_top_atoms'_binding_energies_in_r²SCAN_eV": ["Ru bonded to O and 9 Ru, 1.1 Å deep: 280.10", "Ru bonded to 9 Ru, 1.2 Å deep: 279.49", "Ru bonded to 12 Ru, 3.2 Å deep: 280.20"], "structure": {"about": "In Å, with z along the outward normal. The atoms with lines are numbered, and the rest of the species and the slab's nearest atoms follow.", "cell_ang": [[10.788, 0.0, 0.0], [-5.394, 9.343, 0.0], [0.0, 0.0, 21.0]], "atoms": ["Zn1 0.00 0.00 0.00", "C2 1.94 0.07 0.15", "Ru3 0.07 -0.12 -2.83", "C -1.95 0.03 0.07", "H -2.36 1.03 0.00", "H -2.38 -0.46 0.95", "H -2.35 -0.60 -0.77", "H 2.33 1.09 0.10", "H 2.34 -0.41 1.04", "H 2.39 -0.51 -0.70", "O 0.07 -1.78 -1.63", "Ru -2.62 -0.20 -2.84", "Ru 2.75 -0.20 -2.85", "O -2.62 2.91 -1.65", "Ru -1.26 0.59 -4.88", "Ru 1.39 0.59 -4.88", "Ru -1.20 2.09 -2.79", "Ru 1.33 2.09 -2.79", "O -8.03 2.91 -1.65", "Ru 0.07 -1.77 -4.93", "Ru -1.36 -2.60 -2.79", "Ru 1.49 -2.60 -2.78", "Ru -3.90 -2.60 -2.78", "O -5.33 -1.77 -1.65", "Ru 4.03 -2.59 -2.78", "Ru -4.06 2.09 -2.78", "Ru -6.59 2.09 -2.78"]}, "run_times": ["the ground state of a slab in VASP, in PBEsol and then RPBE and then r²SCAN (77 atoms): 2,016 s on 16 vCPUs (Intel Xeon).", "a core hole of a slab in VASP, in PBEsol and then RPBE and then r²SCAN, 3 runs (77 atoms): 1,103 to 2,213 s each on 16 vCPUs (AMD EPYC, Intel Xeon)."]}